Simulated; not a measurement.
{"formula": "BaGa2Ge2O8", "space_group": "P2_1/c", "property": "point defect", "of": {"defect": "O vacancy", "site": ["O", "4e", 0.006, 0.0771, 0.3027]}, "method": {"name": "HSE06 supercell at one k-point, with the atoms held where r²SCAN left them after a search in PBEsol, and corrected for its size", "program": "VASP 6.6.1, with our DFT code for the band gap and the permittivities, and pydefect 0.10.1 for the correction", "known_error": "Seven anion vacancies' levels were 0.5 eV from measured ones on average."}, "notes": ["Only the nearest neighbours are listed, so longer bonds may be left out.", "The remaining notes are on the crystal's structure and ground state.", "The gap in r²SCAN is typically 20 to 30% too narrow, by our tests."], "caution": "Some of these results are doubtful; see the notes after them.", "values": {"host_band_gap_eV": 5.32, "stable_charges": [2, 0], "further_charges_may_be_stable": true, "transition_levels": [{"charges": "+2/0", "above_valence_band_eV": 2.34, "below_conduction_band_eV": 2.98}]}, "structure": {"cell": {"a": 8.794, "b": 9.954, "c": 9.372, "beta": 90.32}, "sites": [["Ba", "4e", 0.2499, 0.0879, 0.1087], ["Ga", "4e", 0.0712, 0.6919, 0.0615], ["Ga", "4e", 0.4328, 0.0798, 0.7288], ["Ge", "4e", 0.0628, 0.0835, 0.7355], ["Ge", "4e", 0.4386, 0.6961, 0.065], ["O", "4e", 0.006, 0.0771, 0.3027], ["O", "4e", 0.0587, 0.6336, 0.6257], ["O", "4e", 0.0629, 0.1916, 0.5898], ["O", "4e", 0.2447, 0.0879, 0.8137], ["O", "4e", 0.2609, 0.6433, 0.0065], ["O", "4e", 0.4297, 0.1906, 0.5746], ["O", "4e", 0.4411, 0.6363, 0.624], ["O", "4e", 0.4928, 0.0896, 0.2992]], "relaxed_in": "r²SCAN", "starting_structure": "a measured one from the Crystallography Open Database"}, "ground_state": {"method": "r²SCAN", "program": "our DFT code", "energy_above_hull_meV_per_atom": 0, "magnetic_order": "none"}, "notes_on_the_results": {"notes": ["Charges from +2 to 0 were calculated, in a supercell of 104 atoms whose images lie 12.8 Å apart. There, at one mean-value k-point, away from Γ, VASP relaxed ten defect structures with PBEsol, and then, with r²SCAN, the best at each charge that the defect held. A relaxation stops, often at its first step in the second functional, once it is predicted to gain under 4 meV more in the first or 8 meV in the second, and that gain is counted. One that runs out of steps may have up to 50 meV left. The size correction (after Kumagai and Oba) uses a static permittivity of 7.1 to 7.3 by axis. Of three sites it is on the one that is lowest at a charge of +2, by 1.06 and 1.45 eV in PBEsol. Its other charges were started only there, and on another site its levels may differ. Of the eight sites that O has, only three were calculated.", "VASP then ran HSE06 on three of the defect's structures and on the perfect cell, with the atoms held. Those are the states that were stable in r²SCAN or might become so, and the hybrid hasn't tested any other charge. The valence-band top is the perfect cell's highest level, moved by r²SCAN's step from its k-point to the true top, and the gap of 5.3 eV is HSE06's by our DFT code.", "As the Fermi level rises through the gap, the defect's charge goes from +2 to 0. (+2/0) lies 2.34 eV above the valence-band top and 2.98 eV below the conduction-band bottom. It takes more than one electron at once (negative U), and there the charge +1 lies 0.68 eV higher. No negative state was found to be stable in the gap.", "Counting from the valence-band top, the study from r²SCAN's energies, in the same gap, has (+2/0) at 2.32 eV.", "At a charge of +2, one Ga atom nearby moves 1.5 Å away from the site, and then has 4 O at 1.79 to 2.03 Å. At a charge of 0, its nearest Ge (at first 1.75 Å away) moves about 0.3 Å inwards, and its nearest Ga (at first 1.84 Å away) moves about 0.25 Å inwards.", "No run was made at a negative charge, since the search stops where PBEsol shows no level of the defect's own for more electrons, so such a state isn't ruled out.", "HSE06 often makes so wide a gap too narrow, by a few tenths of an eV or, in the widest, by over 2 eV, so levels may lie further from one edge or both than is given, and one just inside the true gap may be missed.", "The remaining notes are on the crystal's structure and ground state.", "An estimate puts this formula's other structure higher. It rests on a stored DFT result in our DFT code's r²SCAN+rVV10, shifted by a fit to the scale of our DFT code's r²SCAN. Only the shift depends on a structure that a learned potential relaxed."]}, "run_times": {"this_property": ["Our DFT code, r²SCAN single point (52 atoms, 16 k-points): 18 s on 16 vCPUs (AMD EPYC).", "Our DFT code, HSE06 single point with band energies (52 atoms, 8 k-points, bands at 1 k-point): 3.6 min on 32 vCPUs (AMD EPYC).", "Our DFT code, r²SCAN single point with band energies (52 atoms, 24 k-points, bands at 4 k-points): 23 s on 16 vCPUs (AMD EPYC).", "Our DFT code, r²SCAN DFPT Γ-point phonons, permittivity and Born charges with their ground state (52 atoms, 16 k-points, further k-points of its own for the field's response): 4.8 min on 16 vCPUs (AMD EPYC).", "pydefect, finite-size charge corrections, 10 runs: 2 to 3 s each on 4 vCPUs, summing to 21 s.", "Its runs, timed or not, include those on the perfect crystal, and the semilocal search for the defect's structures."]}}